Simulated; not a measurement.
{"formula": "ZnSn4", "space_group": "I4/mmm", "property": "plasma frequency and Fermi velocity", "method": {"name": "r²SCAN", "program": "The DFT code and BoltzTraP2 26.3.1", "known_error": "In our tests on 28 metals, its plasma frequencies missed the measured ones by 13% in the median and were mostly too high, most of all in the magnets Fe and FeSn, at 1.7 and 2.6 times the measured."}, "notes": ["BoltzTraP2 interpolated the bands from 1815 irreducible k-points. The sums over the Fermi surface are at 300 K, without spin–orbit coupling. The plasma frequency is Drude's, unscreened. All electrons are taken to have one mean free path λ, which isn't calculated. Correlations that make electrons heavier are left out.", "The remaining notes are on the crystal's structure and ground state.", "r²SCAN puts grey tin, the reference for Sn, about 0.1 eV per atom too far below white tin, the metal (against the real difference in Mehl et al., arXiv:2010.07168). So a metal's formation energy can be about 0.1 eV too high for each Sn atom, as our fit to measured intermetallics also finds, with a wide scatter. That changes its energy above the hull only where elemental Sn is a competing phase."], "values": {"plasma_frequency_eV": 8.87, "rms_fermi_velocity_1e5_m_per_s": 13.4, "resistivity_times_mean_free_path_1e-16_ohm_m2": 8.78, "lowest_plasma_frequency_eV": 8.7, "highest_plasma_frequency_eV": 9.2, "resistivity_times_mean_free_path_along_best_axis_1e-16_ohm_m2": 8.11, "resistivity_times_mean_free_path_along_worst_axis_1e-16_ohm_m2": 9.16}, "structure": {"cell": {"a": 4.467, "c": 13.292}, "sites": [["Zn", "2a", 0, 0, 0], ["Sn", "8g", 0, 0.5, 0.1355]], "relaxed_in": "r²SCAN", "starting_structure": "a calculated one from the Open Quantum Materials Database"}, "ground_state": {"method": "r²SCAN", "program": "dft", "energy_above_hull_meV_per_atom": 169, "magnetic_order": "none"}, "notes_on_the_results": {"notes": ["The plasma frequency is 8.70 eV in the ab plane and 9.20 along c, with a root mean square of 8.87. On their own k-mesh, these sums have 0.44 states per eV and atom at the Fermi level.", "The resistivity times λ is 9.16 × 10⁻¹⁶ Ω m² in the ab plane and 8.11 along c, with a harmonic mean of 8.78.", "The remaining notes are on the crystal's structure and ground state.", "The crystal's relaxation began in space group Ccce with 10 atoms in the primitive cell, and ended within 0.03 Å of the higher symmetry of space group I4/mmm."]}, "run_times": {"this_property": ["r²SCAN single point with band energies (5 atoms, 400 k-points, bands at 110 k-points): 9 s on 4 vCPUs (AMD EPYC).", "r²SCAN single point with band energies, 6 runs (5 atoms, 400 k-points): from 6 s (bands at 320 k-points) to 19 s (bands at 1,815 k-points) on 16 vCPUs, summing to 66 s.", "BoltzTraP2, band interpolation and Boltzmann transport, 4 runs (5 atoms): from 9 s (4 bands, 110 irreducible k-points) to 22 s (5 bands, 1,815 irreducible k-points) on 4 vCPUs (Intel Xeon), summing to 61 s.", "Together these used 22 vCPU-minutes."]}}